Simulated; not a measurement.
{"formula": "CrSO4·3H2O", "space_group": "Cc", "property": "relaxed structure and formation energy", "method": {"name": "r²SCAN+U (U = 1 eV on Cr)", "program": "dft", "known_error": "On oxides and halides with a U in our tests, it missed measured formation enthalpies by 0.03 eV per atom and volumes by 1% on average. Its competing phases and elements may have used one too. Put on one zero, their energies agreed within 0.13 meV per atom in nine of ten, but about one magnetic run in fifty ended in another state."}, "notes": ["A learned potential took the relaxation's first steps, and DFT finished it. No distortion of lower symmetry was looked for, except any that an order of spins or orbitals brings, so the crystal may be unstable against one.", "The hull is built from a list of measured and predicted phases of these elements, in the same method. Most of those were relaxed by a learned potential and then loosely by DFT, which in a few left the potential's cell as it was.", "The energies of the metals with a U, and of O₂, F₂ and Cl₂, each have a shift that is fitted to measured formation enthalpies.", "The formation energy leaves out zero-point energy, which matters with so much hydrogen.", "A label such as H1 counts that element's sites, in the structure's order.", "The formation energy is relative to Cr's fitted energy, H₂ molecules, orthorhombic S₈ and O₂'s fitted energy.", "Our list of phases has no other structure of this formula, so none was compared.", "Its gap is called direct or indirect in the zone of the magnetic cell, which is twice as large as the crystal's primitive cell and folds its bands.", "In our tests on oxides, the gap in r²SCAN with a U missed measured ones by 0.5 eV on average, and was about as often too wide as too narrow.", "r²SCAN+U can choose the wrong magnetic order, or give one to a crystal that really has none."], "caution": "Some of these results are doubtful; see the notes after them.", "structure": {"cell": {"a": 5.629, "b": 13.27, "c": 7.485, "beta": 95.21}, "sites": [["Cr", "4a", 0, 0.134, 0], ["H", "4a", 0.0501, 0.3348, 0.5351], ["H", "4a", 0.0862, 0.105, 0.3567], ["H", "4a", 0.1855, 0.3092, 0.7252], ["H", "4a", 0.2341, 0.1977, 0.2927], ["H", "4a", 0.3654, 0.0811, 0.7925], ["H", "4a", 0.3894, 0.0252, 0.9795], ["S", "4a", 0.2386, 0.3832, 0.0808], ["O", "4a", 0.021, 0.4406, 0.1118], ["O", "4a", 0.1684, 0.1321, 0.2563], ["O", "4a", 0.1829, 0.3006, 0.9518], ["O", "4a", 0.1996, 0.309, 0.5949], ["O", "4a", 0.3207, 0.0859, 0.9166], ["O", "4a", 0.3313, 0.3351, 0.2544], ["O", "4a", 0.4207, 0.4507, 0.0158]], "relaxed_in": "r²SCAN+U (U = 1 eV on Cr)", "before_relaxation": {"source": "a calculated one from the Materials Project", "space_group": "Cc", "cell": {"a": 5.787, "b": 13.402, "c": 7.541, "beta": 94.83}, "sites": [["Cr", "4a", 0, 0.1346, 0], ["H", "4a", 0.0525, 0.3367, 0.5354], ["H", "4a", 0.0699, 0.1041, 0.3591], ["H", "4a", 0.1838, 0.3096, 0.7256], ["H", "4a", 0.2257, 0.1956, 0.3], ["H", "4a", 0.3752, 0.0808, 0.8001], ["H", "4a", 0.3917, 0.0267, 0.9896], ["S", "4a", 0.2312, 0.3846, 0.0809], ["O", "4a", 0.0209, 0.4425, 0.1198], ["O", "4a", 0.1564, 0.1316, 0.2606], ["O", "4a", 0.1687, 0.303, 0.9521], ["O", "4a", 0.1988, 0.3098, 0.5949], ["O", "4a", 0.3258, 0.0871, 0.9238], ["O", "4a", 0.3306, 0.3364, 0.2508], ["O", "4a", 0.4053, 0.4521, 0.0089]]}}, "values": {"formation_energy_eV_per_atom": -1.358, "energy_above_hull_meV_per_atom": 62, "band_gap_eV": 2.5, "gap_is_direct": true, "least_direct_gap_eV": 2.5, "density_g_per_cm3": 2.41, "volume_Å3_per_atom": 9.28, "magnetic_order": "antiferromagnetic", "kind_of_order_is_decided_in_this_method": true, "net_moment_μB_per_formula_unit": 0.0, "dimensions_of_bonding": 3, "is_polar": true, "nearest_neighbours_Å": {"H–O": 0.97, "S–O": 1.48, "Cr–O": 2.03}, "neighbours": {"Cr": "6 O (4 at 2.03 to 2.06 and 2 at 2.48 Å) [CrO₆ octahedron, uneven bonds, angles 81 to 101°]", "H1 and H4": "1 O at 0.97 to 0.98 Å, facing 1 O at 1.83 to 1.93 Å (O–H···O 155 to 164°)", "H2, H3, H5 and H6": "1 O at 0.99 Å, facing 1 O at 1.63 to 1.74 Å (O–H···O 162 to 174°)", "S": "4 O (3 at 1.48 and 1 at 1.50 Å)", "O1": "1 S at 1.48 Å", "O2, O4 and O5": "2 H at 0.97 to 0.99 Å (106 to 108° apart) and 1 Cr at 2.04 to 2.06 Å", "O3 and O7": "1 S at 1.48 Å and 1 Cr at 2.48 Å (S–O–Cr 129 to 138°)", "O6": "1 S at 1.50 Å and 1 Cr at 2.03 Å (S–O–Cr 143°)"}, "lowest_mixture_of_other_formulas": [{"formula": "(H3O)Cr(SO4)2·6H2O", "space_group": "P2_1/c", "share_of_atoms": 0.55, "formation_energy_eV_per_atom": -1.32, "structure_is_from": "the Materials Project"}, {"formula": "Cr3H9S2O15", "space_group": "P1", "share_of_atoms": 0.322, "formation_energy_eV_per_atom": -1.582, "structure_is_by_analogy": true}, {"formula": "Cr(OH)3", "space_group": "R-3", "share_of_atoms": 0.117, "formation_energy_eV_per_atom": -1.577, "structure_is_by_analogy": true}, {"formula": "S", "share_of_atoms": 0.011}], "energy_above_that_mixture_meV_per_atom": 62}, "measured": ["Measured: volume 9.34 Å³/atom (diffraction)."], "notes_on_the_results": {"notes": ["Through its 6 O, Cr shares corners with 3 S. Through its 4 O, S shares corners with 3 Cr.", "Occupations of the d shells' natural orbitals, out of 1 for each spin, with U = 1 eV on Cr: Cr, majority 0.99 × 2, 0.98, 0.96, 0.20 and minority 0.15, 0.07, 0.04, 0.03, 0.02.", "The electrons with a U may settle in several states, and this is the lowest that a search found in this cell."]}, "run_times": {"relaxation_and_ground_state": ["The learned potential PET-OMat, first guess at the structure, which DFT may not use (30 atoms): 11 s on 4 vCPUs (Intel Xeon).", "r²SCAN+U single point, 20 runs (spin-polarised): from 9 s (30 atoms, 48 k-points, light settings) to 56 s (60 atoms, 80 k-points) on 16 vCPUs, summing to 7.0 min.", "r²SCAN+U search for the lowest filling of the orbitals, 2 runs (spin-polarised, light settings): 42 s (30 atoms, 12 k-points) and 72 s (60 atoms, 6 k-points) on 4 vCPUs (AMD EPYC).", "r²SCAN+U relaxation (30 atoms, 45 k-points, spin-polarised, 9 steps): 41 s on 16 vCPUs (AMD EPYC).", "r²SCAN+U single point with band energies, 2 runs (60 atoms, 80 k-points, spin-polarised): 1.9 min (bands at 32 k-points) and 2.5 min (bands at 57 k-points) on 16 vCPUs (AMD EPYC).", "Together these used 3.3 vCPU-hours."]}}